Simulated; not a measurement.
{"formula": "Sr2Ca3Zn4", "space_group": "P2_1/c", "property": "electric field gradients and quadrupole couplings", "method": {"name": "r²SCAN", "program": "dft", "known_error": "In our tests on 74 crystals, 83 quadrupole couplings of various elements lay typically 10% from the measured ones, and within 25% four times in five, though small ones can be far off."}, "notes": ["The gradients are for atoms at rest. Vzz is the tensor's principal value of largest size. A coupling is the size of eQVzz/h, for the isotope's tabulated quadrupole moment Q (Stone, IAEA, INDC(NDS)-0833, 2021). A site's number counts its element's sites in the structure's order."], "caution": "Some of these results are doubtful; see the notes after them.", "values": {"sites": {"Sr": {"Vzz_1e21_V_per_m2": -3.18, "asymmetry": 0.72, "isotope": "87Sr", "quadrupole_coupling_size_MHz": 23.5, "highest_NQR_line_MHz": 3.74}, "Ca1": {"Vzz_1e21_V_per_m2": -0.58, "asymmetry": 0.55, "isotope": "43Ca", "quadrupole_coupling_size_MHz": 0.577, "highest_NQR_line_MHz": 0.12}, "Ca2": {"Vzz_1e21_V_per_m2": -0.96, "asymmetry": 0.61, "isotope": "43Ca", "quadrupole_coupling_size_MHz": 0.945, "highest_NQR_line_MHz": 0.194}, "Zn1": {"Vzz_1e21_V_per_m2": -1.93, "asymmetry": 0.58, "Vzz_axis": "towards a neighbouring Zn", "isotope": "67Zn", "quadrupole_coupling_size_MHz": 5.69, "highest_NQR_line_MHz": 1.62}, "Zn2": {"Vzz_1e21_V_per_m2": -3.4, "asymmetry": 0.53, "Vzz_axis": "at 13° to its shortest bond (to Zn)", "isotope": "67Zn", "quadrupole_coupling_size_MHz": 10.0, "highest_NQR_line_MHz": 2.87}}}, "structure": {"cell": {"a": 8.428, "b": 8.246, "c": 8.138, "beta": 105.96}, "sites": [["Sr", "4e", 0.3061, 0.173, 0.418], ["Ca", "2a", 0, 0, 0], ["Ca", "4e", 0.2586, 0.6793, 0.2493], ["Zn", "4e", -0.0007, 0.1106, 0.6105], ["Zn", "4e", 0.4191, 0.5308, 0.6077]], "relaxed_in": "r²SCAN", "starting_structure": "a calculated one from the Alexandria database"}, "ground_state": {"method": "r²SCAN", "program": "dft", "energy_above_hull_meV_per_atom": 26, "magnetic_order": "none"}, "notes_on_the_results": {"notes": ["At Zn1, a coarser mesh of k-points changes the gradient by 5%.", "At Sr, Ca1 and Ca2, a coarser mesh of k-points may change the gradient by up to a quarter, or by 0.04 × 10²¹ V/m² where it is small."]}, "run_times": {"this_property": ["r²SCAN single point with electric field gradients, 2 runs (18 atoms): 21 s (168 k-points) and 38 s (352 k-points) on 16 vCPUs (AMD EPYC)."]}}